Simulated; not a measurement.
{"formula": "MgCoRuSn", "space_group": "F-43m", "property": "Mössbauer parameters", "of": {"nucleus": "119Sn"}, "method": {"name": "r²SCAN", "program": "dft", "known_error": "In our tests its isomer shifts missed 27 measured ones by 0.12 mm/s on average, and its splittings were typically a quarter off, and too large for tin(II)."}, "notes": ["The parameters are for atoms at rest. Velocities are for the γ ray of 23.87 keV. The splitting has the sign of eQVzz, for the excited level's tabulated quadrupole moment Q of −132 mb (Stone, IAEA, INDC(NDS)-0833, 2021).", "The hyperfine field rests on the calculated magnetic order, leaves out its orbital and dipolar parts, and isn't given as a value. At Sb in Pd₂MnSb it was 15% too large (Phys. Rev. C 13, OSTI 7362589).", "The isomer shift is against CaSnO₃ or SnO₂, from the density at the nucleus by a straight line that is fitted to the measured shifts of 27 sites. How well it ranks similar crystals hasn't been tested.", "Spin–orbit coupling is left out, which can move the gradients at and beside Sn. In our tests it moved some heavy elements' by next to nothing, and Bi's in Bi₂Se₃ by over half.", "The gradients are those of the magnetic state, whose order, uneven filling of the orbitals or slight distortion can give a site a gradient or an asymmetry that the structure's symmetry forbids.", "The remaining notes are on the crystal's structure and ground state.", "r²SCAN puts the magnetic metals Cr, Fe and Co too low in energy beside many of their compounds, so one that has been made can seem unstable, most of all where that element is among its competing phases.", "r²SCAN can give a metal moments that are too large, or that the real one lacks, and can choose the wrong order."], "structure": {"cell": {"a": 6.22}, "sites": [["Mg", "4a", 0, 0, 0], ["Co", "4c", 0.25, 0.25, 0.25], ["Ru", "4d", 0.75, 0.75, 0.75], ["Sn", "4b", 0.5, 0.5, 0.5]], "relaxed_in": "r²SCAN", "starting_structure": "a calculated one from the Open Quantum Materials Database"}, "values": {"sites": {"Sn": {"isomer_shift_mm_per_s": 1.22, "quadrupole_splitting_mm_per_s": 0.0, "Vzz_1e21_V_per_m2": 0.011, "asymmetry": 0, "Vzz_axis": "along ⟨111⟩ (along its bonds to Co and Ru)", "contact_hyperfine_field_T": null}}}, "ground_state": {"method": "r²SCAN", "program": "dft", "energy_above_hull_meV_per_atom": 94, "magnetic_order": "antiferromagnetic"}, "notes_on_the_results": {"notes": ["At Sn the calculation gives a contact hyperfine field of size 7.8 T.", "By Löwdin's projections, Sn's valence shell holds 1.37 s and 3.22 p electrons, of which the p orbital along the axis of Vzz holds 1.07 electrons, and the two across it 1.07 each on average. These counts move charge from anions to cations, so they compare only between sites with like neighbours, and to about 0.03 electron. In our tests an imbalance of under 0.2 electron followed the gradient poorly. In a few test crystals an s electron was worth about +3.6 mm/s of shift, and a p electron −0.4.", "The structure's symmetry would allow no gradient at Sn, but the magnetic order, or a distortion too slight to be shown, breaks that symmetry."]}, "run_times": {"this_property": ["r²SCAN single point with electric field gradients, 2 runs (8 atoms, spin-polarised): 32 s (1,728 k-points) and 33 s (4,000 k-points) on 16 vCPUs (AMD EPYC).", "r²SCAN single point (8 atoms, 864 k-points, spin-polarised): 25 s on 16 vCPUs (AMD EPYC).", "Together these used 24 vCPU-minutes."]}}